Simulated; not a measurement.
{"formula": "LaY3Sc4O12", "space_group": "Pm", "property": "band gap", "method": {"name": "HSE06, without phonons or spin–orbit coupling, but for the values that name the coupling", "program": "dft"}, "values": {"band_gap_eV": 6.14, "gap_type": "direct", "valence_top_at": "Γ", "conduction_bottom_at": "Γ", "least_direct_gap_eV": 6.14, "band_gap_with_spin_orbit_eV": 6.14}, "structure": {"cell": {"a": 5.485, "b": 7.959, "c": 5.741, "beta": 90.03}, "sites": [["La", "1a", -0.0026, 0, -0.0031], ["Y", "1a", 0.4645, 0, 0.5071], ["Y", "1b", 0.5029, 0.5, 0.3874], ["Y", "1b", 0.9655, 0.5, 0.8802], ["Sc", "2c", 0.4833, 0.255, 0.9462], ["Sc", "2c", 0.9872, 0.2538, 0.4437], ["O", "1a", 0.5825, 0, 0.8931], ["O", "1a", 0.8588, 0, 0.4116], ["O", "1b", 0.115, 0.5, 0.5], ["O", "1b", 0.3539, 0.5, 0.0059], ["O", "2c", 0.1847, 0.1944, 0.7431], ["O", "2c", 0.3008, 0.1888, 0.2579], ["O", "2c", 0.6844, 0.3206, 0.645], ["O", "2c", 0.7941, 0.3178, 0.139]], "relaxed_in": "r²SCAN", "starting_structure": "a calculated one from the Materials Project"}, "ground_state": {"method": "r²SCAN", "program": "dft", "energy_above_hull_meV_per_atom": 20, "band_gap_eV": 4.84, "magnetic_order": "none"}, "notes_on_the_results": {"notes": ["Spin–orbit coupling doesn't change the gap in r²SCAN on this structure, and so is taken not to change HSE06's."], "on_the_method": {"known_error": "In our tests on 19 crystals other than halides to which it gave over 6 eV, HSE06 missed the measured gap, mostly an edge of absorption, by 0.65 eV on average, and was usually too narrow."}}, "run_times": {"this_property": ["HSE06 single point with band energies (20 atoms, 24 k-points, bands at 4 k-points): 22 s on 16 vCPUs (AMD EPYC).", "r²SCAN+SOC single point with band energies (20 atoms, 36 k-points, with a search for the band edges over many further k-points): 84 s on 16 vCPUs (AMD EPYC).", "Together these used 28 vCPU-minutes.", "Of these, the runs added for a study of the band edges with spin–orbit coupling (methods run: r²SCAN+SOC) used 22 vCPU-minutes.", "A calculation may also rest on runs that weren't added for it."]}}